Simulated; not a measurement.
{"material": "P31c Si₃N₄(10-10) on P4₂/mnm RuO₂(100), which rearranged", "what": "A dielectric film's permittivity, and the inverse capacitance of its ideal interface, calculated in r²SCAN+rVV10", "check_against_measurements": "The interface capacitance from this method failed its check against measurements, so it is only an ideal, abrupt interface's and shouldn't be taken for a real device's. On six measured capacitors it did worse than guessing, being about 60 m²/F too low for two of amorphous Al₂O₃, for which sapphire stood in, and from 7 too low to 9 too high for the others. The permittivities were far better than guessing, but also missed the bars that were set beforehand: the static one through a few crystals with soft modes, and the electronic one narrowly.", "cell": {"method": "Both lattices are from r²SCAN+rVV10 in VASP, and the electrode is strained to fit the film. This is the pair's smallest fit, whose faces needn't be those that would grow. The learned potential PET-MAD, with D3's dispersion, relaxed 64 placings and chose the endings and how the two lie. r²SCAN+rVV10 in our DFT code then relaxed the stack to 0.01 eV/Å, within any symmetry that it nearly had, and with the electrode's last 3 Å held where that potential left it. The DFT runs have no spin. It wasn't searched for unstable modes, and nothing tests whether the two would react.", "film": {"bulk_lattice_lengths_A": [7.744, 7.744, 5.614], "atoms": 112, "thickness_between_outer_atoms_A": 27.0, "plane_at_the_interface_before_relaxing": "3 N"}, "electrode": {"bulk_lattice_lengths_A": [4.469, 4.469, 3.11], "atoms": 54, "thickness_between_outer_atoms_A": 12.9, "plane_at_the_interface_before_relaxing": "3 O", "strain_in_the_plane": "+3.4% and +0.9%"}, "shortest_distance_across": "1.62 Å, from the electrode's O to the film's Si"}, "warnings": ["Some of these results are doubtful; see the notes after them."], "with_frozen_ions": {"method": "r²SCAN+rVV10, with electrons and then holes drawn in by a charged sheet over the film. The ions are frozen.", "program": "our DFT code", "no_value": "The gate changed the filling of the film's own levels by more than our limit, which is 2% of the added carriers, with both electrons and holes. That says nothing of a real stack's leakage, since this functional's gaps are too narrow and the levels may belong to the film's cut faces."}, "bulk_crystal": {"method": "The dielectric response of the film's bulk crystal in r²SCAN+rVV10, along the film's normal, at 0 K and in a fixed cell", "program": "our DFT code", "known_error": "Against measurements, the electronic value was 5% too high on average (41 crystals). The static one was a median of 5% off (43), but up to 60% too high where a mode is soft, and over three times too high in rutile.", "pressure_at_this_lattice_GPa": 0.0, "static_permittivity": 7.84, "electronic_permittivity": 4.07}, "structure": {"about": "As relaxed above. The first 112 atoms are the film's.", "cell_in_the_plane_A": [[5.614, 0.0], [0.0, 7.744]], "symbols": "N N N Si Si Si Si N N N N N Si Si Si Si N N N N N Si Si Si Si N N N N N N Si Si Si Si N N N N N Si Si Si Si N N N N N Si Si Si Si N N N N N N Si Si Si Si N N N N N Si Si Si Si N N N N N Si Si Si Si N N N N N N Si Si Si Si N N N N N Si Si Si Si N N N N N Si Si Si Si N N N O Ru O O Ru O O Ru O O Ru O O Ru O O Ru O O Ru O O Ru O O Ru O O Ru O O Ru O O Ru O O Ru O O Ru O O Ru O O Ru O O Ru O O Ru O", "positions_A": "2.79 0.07 45.27; 0.90 2.37 45.87; 1.48 5.18 45.71; 0.70 3.87 45.18; 1.85 1.43 44.98; 1.74 6.42 44.67; 4.14 7.42 44.02; 0.12 6.64 43.78; 3.01 6.25 43.47; 5.46 3.84 43.64; 1.52 1.63 43.30; 4.26 1.18 43.12; 5.58 2.28 42.85; 5.58 5.27 42.59; 2.78 1.32 42.18; 2.78 6.08 41.82; 1.44 5.02 41.61; 4.35 5.48 41.34; 2.51 7.69 41.20; 0.15 2.64 41.16; 2.97 2.62 41.07; 1.56 3.55 40.71; 4.41 2.54 40.11; 4.48 5.46 39.60; 2.81 0.18 39.52; 4.33 1.01 39.29; 3.04 6.27 39.03; 1.62 3.84 39.00; 4.45 3.85 38.99; 0.23 6.30 38.98; 1.53 0.99 38.68; 5.61 0.19 38.44; 1.65 5.47 38.42; 1.64 2.53 37.88; 4.45 3.53 37.29; 0.22 2.60 36.88; 3.02 2.64 36.86; 5.29 -0.03 36.76; 1.53 5.54 36.69; 4.34 5.00 36.37; 5.61 6.15 36.11; 5.61 1.32 35.73; 2.81 5.20 35.56; 2.80 2.28 35.18; 1.53 1.13 34.91; 4.33 1.66 34.60; 2.49 3.85 34.53; 0.22 6.51 34.42; 3.03 6.48 34.40; 1.64 7.41 33.99; 4.45 6.41 33.41; 4.45 1.61 32.87; 2.80 4.07 32.84; 4.34 4.88 32.60; 3.03 2.43 32.31; 1.65 7.72 32.29; 4.45 7.72 32.29; 0.22 2.43 32.27; 1.53 4.88 31.98; 5.61 4.07 31.74; 1.64 1.61 31.71; 1.64 6.41 31.17; 4.45 7.41 30.59; 0.22 6.48 30.18; 3.03 6.51 30.16; 5.29 3.85 30.06; 1.53 1.67 29.98; 4.34 1.14 29.68; 5.61 2.28 29.41; 5.61 5.20 29.02; 2.81 1.33 28.86; 2.80 6.15 28.47; 1.53 5.01 28.20; 4.34 5.54 27.90; 2.49 7.72 27.82; 0.22 2.64 27.72; 3.03 2.61 27.70; 1.64 3.53 27.29; 4.45 2.54 26.70; 4.45 5.48 26.16; 2.80 0.20 26.14; 4.33 1.01 25.88; 3.02 6.31 25.61; 1.65 3.85 25.59; 4.45 3.85 25.58; 0.21 6.31 25.56; 1.53 1.01 25.28; 5.61 0.21 25.02; 1.63 5.48 25.03; 1.65 2.54 24.46; 4.45 3.54 23.88; 0.23 2.61 23.46; 3.03 2.63 23.45; 5.31 0.00 23.33; 1.53 5.54 23.30; 4.34 5.02 22.98; 0.01 6.16 22.71; 0.01 1.35 22.28; 2.81 5.23 22.19; 2.79 2.30 21.75; 1.51 1.16 21.42; 4.35 1.76 21.17; 2.49 3.89 21.15; 0.25 6.47 21.01; 3.03 6.53 21.07; 1.65 7.40 20.51; 4.44 6.43 20.07; 4.36 1.67 19.43; 2.58 4.11 19.45; 3.98 5.12 18.96; 2.91 2.48 18.92; 4.47 0.01 19.02; 4.83 7.74 6.00; 0.59 6.77 6.91; 0.45 0.87 7.76; 5.09 6.00 8.22; 3.47 6.81 9.08; 1.84 7.61 9.95; 4.65 7.61 10.39; 0.65 6.81 11.26; 0.41 0.84 12.12; 5.09 6.00 12.54; 3.47 6.81 13.41; 1.85 7.62 14.28; 4.65 7.63 14.70; 0.65 6.80 15.56; 0.39 0.81 16.48; 5.07 5.99 16.85; 3.46 6.79 17.66; 1.80 7.63 18.87; 1.09 5.16 6.00; 2.46 4.19 6.91; 2.32 6.03 7.76; 1.35 3.42 8.22; 5.34 4.23 9.08; 3.71 5.03 9.95; 0.90 5.03 10.39; 2.52 4.22 11.25; 2.28 6.00 12.12; 1.34 3.42 12.54; 5.34 4.22 13.41; 3.72 5.04 14.29; 0.90 5.03 14.69; 2.53 4.21 15.57; 2.22 5.97 16.45; 1.33 3.32 16.76; 5.40 4.23 17.72; 1.24 4.82 18.89; 2.96 2.58 6.00; 4.33 1.61 6.91; 4.19 3.45 7.76; 3.22 0.84 8.22; 1.60 1.65 9.08; 5.58 2.45 9.95; 2.77 2.45 10.39; 4.40 1.64 11.25; 4.15 3.43 12.12; 3.22 0.84 12.54; 1.60 1.65 13.41; 5.59 2.45 14.29; 2.80 2.46 14.67; 4.40 1.65 15.59; 4.15 3.45 16.50; 3.16 0.80 16.79; 1.62 1.62 17.71; 0.00 2.43 18.68"}, "notes_on_the_results": {"warnings": ["The electrode's bonds have changed by 0.26 Å rms since it was joined, so it may no longer have the named structure.", "At the interface, 1 O of the electrode's atoms lost at least half of their bonds within it."]}, "run_times": ["structure search with the learned potential PET-MAD and D3 (166 atoms): 703 s on 16 vCPUs (AMD EPYC).", "r²SCAN+rVV10 relaxation of the stack in our DFT code (166 atoms): 311 s on 32 vCPUs (AMD EPYC).", "r²SCAN+rVV10 gating of the stack with frozen ions in our DFT code, 2 runs (166 atoms): 901 to 1,020 s each on 16 vCPUs (AMD EPYC).", "r²SCAN+rVV10 dielectric response of the bulk crystal in our DFT code (28 atoms): 87 s on 16 vCPUs (AMD EPYC)."]}